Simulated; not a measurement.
{"formula": "Sc3PdZn2", "space_group": "P-3m1", "property": "optical response and colour of a metal", "method": {"name": "r²SCAN", "program": "dft", "known_error": "In our tests on 21 metals, its reflectance near 633 nm missed the measured one by 4 percentage points in the median, but by 19 to 28 in copper, TiN and AuAl₂, and in an earlier test by 38 in VN."}, "notes": ["The spectrum is that of independent particles, without local fields or spin–orbit coupling. The free electrons' damping isn't calculated, but taken as 0.1 eV. The transitions between bands are smeared by 0.1 eV, and their lifetimes, which would smooth peaks and dips, are left out.", "A reflectance is a flat surface's at normal incidence, and the colour is that of its mirror reflection in daylight. They and ε are means over polarisations. The film is free-standing and has that mean ε, and the sunlight is AM1.5G. The sphere is far smaller than the wavelength, and a value for a range is a mean over photon energy. The dip is the lowest clear local minimum from 390 to 750 nm, and its place is only rough.", "The lowest plasmon is taken as the first energy at which ε₁ rises through zero with an ε₂ under 2, or under 5 if that zero is sharp. The strongest peak of energy loss can lie far higher. Over 8 eV ε₁ often grazes zero, so the plasmon can be many eV wide, and another zero could have counted. Its energy hasn't been tested against measurement."], "structure": {"cell": {"a": 4.69, "c": 5.749}, "sites": [["Sc", "1a", 0, 0, 0], ["Sc", "2d", "1/3", "2/3", 0.3378], ["Pd", "1b", 0, 0, 0.5], ["Zn", "2d", "1/3", "2/3", 0.8422]], "relaxed_in": "r²SCAN", "starting_structure": "a calculated one from the Alexandria database"}, "values": {"unscreened_plasma_energy_of_free_electrons_eV": 4.51, "least_unscreened_plasma_energy_over_polarisations_eV": 4.06, "polarisation_of_plasmon_and_onset": "across c", "lowest_plasmon_eV": 13.03, "interband_onset_eV": null, "reflectance_percent": {"450 nm": 36, "550 nm": 43, "633 nm": 47, "650 nm": 48}, "permittivity_at_633_nm": {"ε1": -1.4, "ε2": 11}, "dip_in_reflectance": {"wavelength_nm": 460, "reflectance_percent": 35}, "interband_ε2": {"0.5 eV": 65, "0.75 eV": 27, "1 eV": 14, "1.25 eV": 10, "1.5 eV": 13, "2 eV": 11, "3 eV": 9.3, "5 eV": 9.3}, "plasmonic_quality_−ε1/ε2_at_633_nm": 0.13, "colour_CIELAB": {"L*": 71, "a*": 3, "b*": 7, "C*": 8}, "sunlight_absorbed_by_an_opaque_piece_percent": 44, "daylight_through_a_10_nm_film_percent": 41, "width_of_hyperbolic_range_eV": 0.0, "absorption_of_a_small_sphere_in_water_um2_per_um3": {"400 to 700 nm": 22, "700 to 1350 nm": 9.4}, "mean_interband_ε2_from_800_to_2500_nm": 21}, "ground_state": {"method": "r²SCAN", "program": "dft", "energy_above_hull_meV_per_atom": 6, "magnetic_order": "none"}, "notes_on_the_results": {"notes": ["The free electrons' plasma energy is 4.51 eV (4.7 across c and 4.1 along c). The plasmon is given for light polarised across c, where the crystal conducts best. That polarisation's ε₁ first rises through zero at 2.35 eV, but with an ε₂ of 9.2 that is too damped to count as a plasmon. The lowest zero that is sharp, or has little loss, is the plasmon at 13.03 eV.", "For light polarised across c, the ε₂ of the transitions between bands is already over 1 at 0.3 eV, the lowest energy that is looked at, so no onset is given. A clear window, in which it stays under 1 just above the plasmon, is looked for only where the plasmon lies under 5 eV.", "The absorption of a small sphere of it in water has no strong, clear peak between 0.5 and 5 eV, but rises to 48 μm² per μm³ by 5 eV. The sphere's plasmon needs ε₁ near −3.5 and a small ε₂.", "From 4.93 eV to 5.26 eV, ε₁ is negative for one polarisation and positive for another. But to count as hyperbolic it has to be larger in size than ε₂ in both, and no such range is 0.05 eV wide. Within that stretch it comes nearest at 5.04 eV, where ε is 0.97 + 9.4i across c and −0.37 + 9.2i along c."]}, "run_times": {"this_property": ["r²SCAN single point with independent-particle optics (6 atoms, 486 k-points, 92 bands, k·p interpolation between the k-points): 43 s on 4 vCPUs (AMD EPYC)."]}}